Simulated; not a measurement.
{"formula": "Nb2Co3Ir3", "space_group": "Pmmm", "property": "magnetocrystalline anisotropy and orbital moments", "method": {"name": "r²SCAN with spin–orbit coupling, in the projected form, by second variation, summed by tetrahedra", "program": "dft", "known_error": "On 20 ferromagnetic metals in our tests, given their measured structures and orders, it had the measured easy direction for 16 and the anisotropy constant within a factor of two for 10, but another order can reverse its sign. r²SCAN has no unique form for spins that can tilt. On 60 random magnets with small cells, in the DFT code but with smearing, older PAW data and coarser k-meshes, the spin–orbit part in its multicollinear form, which we trust less, differed from the projected form's by a median of 21%, and had the other sign for 6. In the projected form, second variation came within 10% of self-consistent runs for 56 of the 58 of those that had both."}, "notes": ["With so heavy an element, second variation can be a third off a self-consistent result.", "The anisotropy is for 0 K, and includes the dipolar energy. We haven't tested the orbital moments against measurements.", "The remaining notes are on the crystal's structure and ground state.", "r²SCAN puts the magnetic metals Cr, Fe and Co too low in energy beside many of their compounds, so one that has been made can seem unstable, most of all where that element is among its competing phases.", "r²SCAN can give a metal moments that are too large, or that the real one lacks, and can choose the wrong order."], "caution": "The crystal's structure or ground state is in some doubt; see the notes after the results.", "values": {"anisotropy_constant_MJ_per_m3": 2.68, "anisotropy_energy_meV_per_magnetic_atom": 0.61, "easy_axis": "a", "hard_axis": "b", "direction_is_clear_of_the_k_point_error": true, "orbital_moments_μB": {"spins along a": {"Nb": 0.0, "Co1": 0.035, "Co2": 0.076, "Co3": 0.063, "Ir2": 0.007}, "spins along c": {"Nb": 0.003, "Co1": 0.04, "Co2": 0.054, "Co3": 0.033, "Ir2": 0.006}}}, "structure": {"cell": {"a": 3.737, "b": 3.845, "c": 7.565}, "sites": [["Nb", "2q", 0, 0, 0.2416], ["Co", "1b", 0.5, 0, 0], ["Co", "1e", 0, 0.5, 0], ["Co", "1g", 0, 0.5, 0.5], ["Ir", "1d", 0.5, 0, 0.5], ["Ir", "2t", 0.5, 0.5, 0.2412]], "relaxed_in": "r²SCAN", "starting_structure": "a calculated one from the Alexandria database"}, "ground_state": {"method": "r²SCAN", "program": "dft", "energy_above_hull_meV_per_atom": 43, "magnetic_order": "antiferromagnetic", "kind_of_order_is_decided_in_this_method": false}, "notes_on_the_results": {"notes": ["In the calculated order, spins are opposed in half of the Co1–Co2 pairs at 2.68 Å and in none of the Co1–Co1 pairs at 3.74 Å. An element's sites are numbered as they come in the structure. The real crystal's pattern can be another.", "Spin–orbit coupling is added to the collinear state by second variation. In r²SCAN the spin moments within atomic spheres are Co1 ±0.90, Co2 ±1.42, Co3 ±1.51, Ir2 ±0.03 μB.", "The easiest direction is a. Spins along c cost 0.61 meV per magnetic atom more, and along b, the hardest, 0.69. The barrier between the first two is K = 2.68 MJ/m³, to within about 0.08 from the k-points and how they are summed.", "In meV per magnetic atom, the energy along c less that along a is made of +0.61 from spin–orbit coupling in second variation with smearing, −0.01 from removing the smearing and +0.00 from the dipolar fields between the atoms (without a sample's shape). Half the change in each element's spin–orbit energy is Nb −0.11, Co +0.13, Ir +0.52. That splits what two elements cause together equally between them, and would add up to the first part if second order were exact.", "Orbital moments are means over a site's atoms, projected on orthogonalised (Löwdin) atomic orbitals, in second variation, and positive where parallel to the atom's spin.", "The dipolar part is summed over the spin density of the run without spin–orbit coupling. It leaves out each atom's field on itself, taking an atom to be all the points that lie nearest to it. With touching spheres as the atoms, it would be +0.01 meV per magnetic atom, in place of +0.00.", "In its projected form, r²SCAN sees the spin density only along the direction that is being tested, so a tilt of the spins away from that direction has no exchange field.", "The finest k-mesh has 2,000 points. The directions' energies are summed on it by tetrahedra, which have no smearing but converge more slowly with the k-mesh. The density, the spin and orbital moments and the elements' shares have a Gaussian smearing of 0.1 eV. The PAW data and the cutoff, of 627 eV, are the defaults of the DFT code.", "The remaining notes are on the crystal's structure and ground state.", "In its magnetic order, a distortion shifts atoms by up to 0.02 Å, which is averaged out in the structure that is given."]}, "run_times": {"this_property": ["r²SCAN single point (16 atoms, 250 k-points, spin-polarised): 75 s on 8 vCPUs (Intel Xeon).", "NumPy and SciPy, dipolar sum over the spin density: 6 s on 8 vCPUs (Intel Xeon).", "r²SCAN single point with force-theorem magnetic anisotropy, continued from the converged state (16 atoms, 250 k-points, 2,000-point k-mesh for the non-self-consistent bands, spin-polarised): 13 min on 8 vCPUs (Intel Xeon).", "Together these used 1.9 vCPU-hours."]}}